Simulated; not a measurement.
{"formula": "Ru4CuGa5", "space_group": "P4/mmm", "property": "magnetic moments under pressure", "method": {"name": "r²SCAN, from cells of slightly less and more volume with the shape and atoms relaxed, at 0 K", "program": "dft", "known_error": "In our tests of r²SCAN on three strongly magnetic metals, the net moment's fall with pressure was within 12% of the measured one in two of them, but three times too small in YFe₂, and in 29 crystals whose d ln m/d ln V was 1 or more, another meta-GGA found no magnetic order in half, and typically differed by a factor of two in the rest."}, "caution": "The crystal's structure or ground state is in some doubt; see the notes after the results.", "values": {"log_moment_slope_with_log_volume": null, "hydrostatic_bulk_modulus_GPa": 197}, "structure": {"cell": {"a": 3.041, "c": 14.535}, "sites": [["Ru", "2g", 0, 0, 0.1923], ["Ru", "2g", 0, 0, 0.3983], ["Cu", "1a", 0, 0, 0], ["Ga", "1d", 0.5, 0.5, 0.5], ["Ga", "2h", 0.5, 0.5, 0.1004], ["Ga", "2h", 0.5, 0.5, 0.2975]], "relaxed_in": "r²SCAN", "starting_structure": "a calculated one from the Alexandria database"}, "ground_state": {"method": "r²SCAN", "program": "dft", "energy_above_hull_meV_per_atom": 49, "magnetic_order": "ferromagnetic", "kind_of_order_is_decided_in_this_method": false}, "notes_on_the_results": {"notes": ["With 2% less and more volume (steps of 0.02 in ln V), and the shape and atoms relaxed, in the same magnetic order, the pressure changes by +4.15 and −3.73 GPa, which is a bulk modulus of 197 GPa. Each 1% of volume changes a by 0.33% and c by 0.33%.", "The moments are too weak for a slope, at 0.039 μB per atom. From the squeezed cell to the stretched one, the integral of the spin density's size is 0.035, 0.039 and 0.043 μB per atom.", "The remaining notes are on the crystal's structure and ground state.", "The magnetic order is undecided, since the lowest states are too close to rank with confidence. DFT often gives a metal weak moments that the real one lacks, so this one's may not be real."]}, "run_times": {"this_property": ["r²SCAN relaxation in a fixed cell, 5 runs (10 atoms, 676 k-points, spin-polarised): from 22 s (1 step) to 61 s (3 steps) on 16 vCPUs (Intel Xeon), summing to 3.7 min."]}}